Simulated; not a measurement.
{"formula": "Hf3Zr3AuSb2", "space_group": "P-62m", "property": "Mössbauer parameters", "of": {"nucleus": "121Sb"}, "method": {"name": "r²SCAN", "program": "dft", "known_error": "In our tests its isomer shifts missed 16 measured ones by 0.5 mm/s on average, and its quadrupole couplings missed 83 measured ones of various elements, three of them Sb's, by 10% in the median."}, "notes": ["The parameters are for atoms at rest. Velocities are for the γ ray of 37.13 keV. The coupling is eQVzz, for the ground level's tabulated quadrupole moment Q of −543 mb (Stone, IAEA, INDC(NDS)-0833, 2021).", "The isomer shift is against InSb, from the density at the nucleus by a straight line that is fitted to the measured shifts of 16 sites. In our tests that line put InSb itself at +0.47 mm/s, and not at zero. How well it ranks similar crystals hasn't been tested.", "Spin–orbit coupling is left out, which can move the gradients at and beside Hf, Au and Sb. In our tests it moved some heavy elements' by next to nothing, and Bi's in Bi₂Se₃ by over half."], "values": {"sites": {"Sb": {"isomer_shift_mm_per_s": 2.32, "quadrupole_coupling_mm_per_s": -0.64, "Vzz_1e21_V_per_m2": 1.45, "asymmetry": 0, "Vzz_axis": "along c"}}}, "structure": {"cell": {"a": 7.747, "c": 3.784}, "sites": [["Hf", "3f", 0.2517, 0, 0], ["Zr", "3g", 0.5934, 0, 0.5], ["Au", "1b", 0, 0, 0.5], ["Sb", "2c", "1/3", "2/3", 0]], "relaxed_in": "r²SCAN", "starting_structure": "a calculated one from the Open Quantum Materials Database"}, "ground_state": {"method": "r²SCAN", "program": "dft", "energy_above_hull_meV_per_atom": 0, "magnetic_order": "none"}, "notes_on_the_results": {"notes": ["By Löwdin's projections, Sb's valence shell holds 1.45 s and 3.73 p electrons, of which the p orbital along the axis of Vzz holds 1.22 electrons, and the two across it 1.26 each on average. These counts move charge from anions to cations, so they compare only between sites with like neighbours, and to about 0.03 electron. In our tests an imbalance of under 0.2 electron followed the gradient poorly. In a few test crystals an s electron was worth about −19 mm/s of shift, and a p electron +1."]}, "run_times": {"this_property": ["r²SCAN single point with electric field gradients (9 atoms, 2,662 k-points): 43 s on 16 vCPUs (AMD EPYC).", "r²SCAN single point with electric field gradients (9 atoms, 1,377 k-points): 77 s on 4 vCPUs (AMD EPYC).", "r²SCAN single point (9 atoms, 637 k-points): 54 s on 4 vCPUs (AMD EPYC).", "Together these used 20 vCPU-minutes."]}}